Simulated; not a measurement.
{"formula": "Nb0.25Ta0.75S2", "space_group": "P6_3/mmc", "property": "random alloy", "of": {"alloy": "Nb1-xTaxS2", "x": 0.75}, "method": {"name": "r²SCAN+rVV10 on a special quasirandom cell of 48 atoms, at 0 K and without the entropy of mixing", "program": "The DFT code, and icet 4.0 for the arrangement", "known_error": "We have no test on such alloys, and in our tests on eight alloys of two metals, the mixing energy missed the measured or fitted one by 17 meV per atom on average, and by 48 in Cu–Au."}, "notes": ["In our tests on metals, r²SCAN made strong magnets' moments 14% too large on average, and gave moments to many that have no magnetic order, which can also shift a mixing energy.", "Without a U, r²SCAN's gap in a compound with moments on an open d shell can be several times too narrow, or missing.", "Spin–orbit coupling is left out, though it is strong on Ta, and can change or remove the moments, and with them the order and any gap.", "The cell holds only 4 Nb atoms, so it is a rough stand-in for a random alloy.", "The distances are means over each shared site's 6 nearest atoms.", "The formation energy is relative to bcc Nb, bcc Ta and orthorhombic S₈."], "structure": {"cell": {"a": 3.331, "c": 12.196}, "sites": [[{"Nb": 0.25, "Ta": 0.75}, "2b", 0, 0, 0.25], ["S", "4f", "1/3", "2/3", 0.1225]], "relaxed_in": "r²SCAN+rVV10", "starting_structure": "one between the relaxed NbS2 and TaS2, both begun in the structure of NbS2, which is a calculated one from the Materials Project"}, "values": {"mixing_energy_meV_per_atom": -1.5, "interaction_parameter_eV_per_shared_site": -0.024, "formation_energy_eV_per_atom": -1.215, "net_spin_moment_μB_per_atom": null, "mean_sizes_of_spin_moments_in_atomic_spheres_μB": {"Nb": 0.18, "Ta": 0.18}, "density_g_per_cm3": 6.32, "volume_Å3_per_atom": 19.53, "volume_above_vegards_law_percent": 0.1, "mean_nearest_neighbour_distances_Å": {"Nb–S": 2.48, "Ta–S": 2.47}}, "ground_state": {"method": "r²SCAN+rVV10", "program": "dft", "energy_above_hull_meV_per_atom": 0}, "notes_on_the_results": {"notes": ["The cell has no gap in r²SCAN+rVV10, so HSE06 wasn't run.", "By a learned potential, NbS2 would distort in this structure and gain 2 meV per atom. Its energy and volume leave that out, while the alloy's cell was free to distort, so the mixing energy may be too low, and the departure from Vegard's law may be the distortion's.", "By a learned potential, TaS2 would distort in this structure and gain 5 meV per atom. Its energy and volume leave that out, while the alloy's cell was free to distort, so the mixing energy may be too low, and the departure from Vegard's law may be the distortion's.", "The mixing energy takes the end members on the cell's own k-points, and would be −1.6 meV per atom with them on their usual meshes. In our tests on small cells of metals, the k-points left errors of up to 4 meV per atom in the mixing energy.", "The cell's spins were started in the antiferromagnetic order that was found for NbS2. Another cell, which was started in TaS2's order, gave a mixing energy of −1.0 meV per atom, at x = 0.75. No other start was tried, so a lower state may exist, and a real alloy's spins may be disordered. The mixing energy is taken from each end member's own lowest state, which for TaS2 is ferromagnetic.", "NbS2 has no spin on some or all of the sites of Ta, whose spins were started in both directions, which needn't be their own order.", "The cell's net moment of 0.08 μB per atom doesn't count as a value, since it depends on how this one arrangement shares the atoms between the two directions of spin.", "The structure is the supercell's average, in NbS2's symmetry, and the atoms lie up to 0.03 Å from its sites. A learned potential took the relaxation's first steps, and DFT finished it.", "Another structure of this formula, one from Alexandria in space group R-3m, lies 33 meV per atom above the crystal."]}, "run_times": {"this_property": ["r²SCAN+rVV10 single point, 4 runs (6 atoms): from 3 s (576 k-points, light settings) to 7 s (576 k-points, spin-polarised, light settings) on 4 vCPUs (AMD EPYC), summing to 19 s.", "r²SCAN+rVV10 single point, 8 runs (spin-polarised, light settings): from 4 s (12 atoms, 288 k-points) to 16 s (24 atoms, 144 k-points) on 16 vCPUs (AMD EPYC), summing to 69 s.", "r²SCAN+rVV10 relaxation, 5 runs (spin-polarised): from 6 s (6 atoms, 363 k-points, 7 steps) to 32 s (24 atoms, 256 k-points, 4 steps) on 16 vCPUs (AMD EPYC), summing to 69 s.", "r²SCAN+rVV10 single point with band energies, 3 runs (24 atoms, 256 k-points, spin-polarised): from 16 s (bands at 14 k-points) to 26 s (bands at 62 k-points) on 16 vCPUs (AMD EPYC), summing to 60 s.", "The learned potential PET-MAD, first guess at the structure, which DFT may not use (6 atoms): 10 s on 4 vCPUs (AMD EPYC).", "r²SCAN+rVV10 single point, 4 runs (6 atoms): from 6 s (576 k-points, light settings) to 18 s (576 k-points, spin-polarised, light settings) on 4 vCPUs (AMD EPYC), summing to 42 s.", "r²SCAN+rVV10 single point, 10 runs (spin-polarised): from 7 s (12 atoms, 288 k-points, light settings) to 8.2 min (48 atoms, 120 k-points) on 16 vCPUs, summing to 19 min.", "r²SCAN+rVV10 relaxation, 6 runs (spin-polarised): from 8 s (6 atoms, 363 k-points, 7 steps) to 7.7 min (60 atoms, 45 k-points, 6 steps) on 16 vCPUs (AMD EPYC), summing to 14 min.", "r²SCAN+rVV10 single point with band energies, 2 runs (6 atoms, 900 k-points, spin-polarised): 9 s (bands at 28 k-points) and 10 s (bands at 184 k-points) on 16 vCPUs (AMD EPYC).", "The learned potential PET-OMat, relaxations of the shaken end members, with the choice of their supercell, 2 runs: 67 s (60 atoms) and 3.7 min (48 atoms) on 4 vCPUs (AMD EPYC).", "icet and the learned potential PET-OMat, search for a special quasirandom structure, and its relaxation to start DFT from, 2 runs: 78 s (60 atoms) and 1.9 min (48 atoms) on 4 vCPUs (AMD EPYC).", "r²SCAN+rVV10 relaxation, unconverged (60 atoms, 45 k-points, spin-polarised, 7 steps): 25 min on 16 vCPUs (AMD EPYC).", "Together these used 17 vCPU-hours.", "Its runs, timed or not, include those on its pure end members."]}}